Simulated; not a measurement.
{"title": "BH₃(g) → BH₂* + H*, at the two atoms of one dimer (bare Si and bare As) on Si(001)-2×1", "sort": "dissociative adsorption", "process": "epitaxy on Si from the vapour, or its doping, pretreatment or contamination", "equation": "BH₃(g) → BH₂* + H*", "surface": "Si(001)-2×1: rows of dimers, eight to a cell. It is clean. The site is the two atoms of one dimer (Si and As), which are bare. In the equation, * marks a group on the surface.", "molecules": ["borane"], "series": [{"series": "dissociative adsorption, as the site's atoms change (reaction: BH₃(g) → BH₂* + H*; crystal: Si; face: (001)-2×1; cover of the other sites: none; site: the two atoms of one dimer)", "what_changes": "the site's atoms", "here": "at the two atoms of one dimer (bare Si and bare As)"}, {"series": "dissociative adsorption, as the reaction changes (crystal: Si; face: (001)-2×1; cover of the other sites: none; at the two atoms of one dimer (bare Si and bare As))", "what_changes": "the reaction", "here": "BH₃(g) → BH₂* + H*"}], "method": {"slab": "The slab has 7 atomic layers, and was built at the bulk's r²SCAN+rVV10 lattice constants. Its lowest two layers are held, as is the underside's ending of H. The top's reconstruction and cover were chosen, and weren't tested against others. For this record DFT relaxed all but the 64 held atoms of the slab's 144 (Si₁₁₁AsH₃₂), in a periodic cell of 15.37 by 15.37 Å at 90° (2.36 nm²) that is 25 Å high.", "dft": "Plane-wave PAW DFT in our DFT code, with a cutoff of 510 eV (around which the plane waves fade out), the single k-point (0.25, 0.25), Gaussian smearing of 0.02 eV and a dipole correction. Each gas is one molecule in a box, at the same cutoff. Structures were converged on r²SCAN+rVV10's own forces, to 0.03 eV/Å unless a doubt says otherwise, by our optimiser, in which a learned potential only chooses the next point. Each energy is then a single point with a search for lower electronic states, magnetic ones included. The values in HSE06-D3(BJ), rev-vdW-DF2 and RPBE are such single points on r²SCAN+rVV10's structures, and not those methods' own minima or saddles. RPBE has no dispersion term, so can put a state that dispersion binds, as it does a large adsorbed molecule, far too high.", "search": "Paths were searched with the potential PET-MAD (PET-MAD-S 1.6, learned from r²SCAN without spin), with D3(BJ) added. From 2 choices of reacting atoms it relaxed 313 poses with the bonds half made, tried to climb from 30 of them to saddles, and drove the bonds from 30 other starts, and found 28 paths, repeats included. The choices were of these sorts: BH₂ goes to the Si atom and H to the As atom; BH₂ goes to the As atom and H to the Si atom. Some of those tries were on this slab with its other bare atoms of group IV capped by H, since the potential can let them catch the fragments. A saddle from there was only a first guess on the bare slab. 4 of the lowest paths were then tried in DFT. The record gives one that runs downhill from the gas if there is one, and otherwise the lowest, preferring those without side reactions. Each saddle has a negative curvature in DFT, and was followed down on both sides. A lower path, or another reaction altogether, may exist. Any barrier between the gas and the path's start wasn't searched for in DFT.", "zero_point_terms": "They are harmonic, from the vibrations of 10 atoms at and around the reacting bonds, with all the others held. Each is for r²SCAN+rVV10's own states, and needn't suit a method whose value is between others. ", "warnings": "The optimiser's points go through the program's interface for dynamics, which can warn of a trajectory's energy whenever the search jumps to an unrelated structure. A real change of electronic state at a given structure shows against its single point, and is then listed as a doubt."}, "known_errors": ["This sort of step missed our check against measurements. Against 3 measured activation energies of hydrides' and HCl's sticking on Si(001) and Ge(001), with zero-point terms added and the lowest of our mechanisms for each, r²SCAN+rVV10 was off by 0.33 eV on average (98% of their mean size), and too low in each. On the same structures the error was 0.26 eV (77%) in HSE06-D3(BJ), 0.21 eV (62%) in rev-vdW-DF2, 0.19 eV (57%) in RPBE. An apparent activation energy of sticking is only a rough measure of the saddle's energy from the gas.", "In 94 random steps of this kind, a second search with two to four times the tries found a path more than 0.1 eV lower, or one with no barrier, in 6, where barriers averaged 1.0 eV. Six slower ones hadn't ended, and neither search can find a mechanism that wasn't among its routes.", "On our structures, mostly of non-metals, VASP's single points repeated 133 of r²SCAN+rVV10's barriers to 0.008 eV on average (1% of their mean size), and 159 reaction energies to 0.012 eV (1%). A finer k-mesh moved such values by under 0.01 eV on average (under 1%), and by 0.17 eV at most.", "Energies are electronic ones, extrapolated to no smearing, with no zero-point, thermal or entropy terms and no spin–orbit coupling. They hold for this slab and coverage, and the slab's size wasn't varied for this case."], "doubts": ["Some of these results are doubtful; see the notes after them."], "reacting_bonds": {"site_and_mechanism": "BH₂ goes to the As atom and H to the Si atom", "bonds_to_form": ["B145–As12", "H146–Si11"], "bonds_to_break": ["B145–H146"]}, "outcome": "One saddle was found on the path.", "values": [{"quantity": "barrier"}, {"quantity": "saddle's energy from the gas"}, {"quantity": "reverse barrier, with further reactions"}, {"quantity": "adsorption energy", "definition": "The energy of the adsorbed complex less that of the reactants apart. It's negative where the gas binds, before it reacts. Only places near the reacting sites were searched.", "eV": {"r²SCAN+rVV10": -2.22, "HSE06-D3(BJ)": -2.19, "rev-vdW-DF2": -1.99, "RPBE": -1.68}, "agreement": "The slab's 3 methods with dispersion agree on the sign, and span 0.23 eV, or 10% of r²SCAN+rVV10's value. RPBE, without dispersion, has the same sign as r²SCAN+rVV10.", "zero_point_term_to_add_eV": {"r²SCAN+rVV10": 0.09}}, {"quantity": "reaction energy, with further reactions", "definition": "The energy of the path's end less that of the reactants apart. It's negative where the step releases energy. The product is the minimum in which this path ends, and may not be the lowest. It isn't that of the equation as written, since other bonds have changed too (in the path's end, Si11–As12 parted).", "eV": {"r²SCAN+rVV10": -1.67, "HSE06-D3(BJ)": -1.66, "rev-vdW-DF2": -1.59, "RPBE": -1.2}, "agreement": "The slab's 3 methods with dispersion agree on the sign, and span 0.08 eV, or 5% of r²SCAN+rVV10's value. RPBE, without dispersion, has the same sign as r²SCAN+rVV10.", "zero_point_term_to_add_eV": {"r²SCAN+rVV10": 0.07}}, {"quantity": "reaction energy to the lowest product found", "definition": "The same equation's energy, to the lowest product of a separate search over sites and conformers, which was built by rule and relaxed by DFT. No path to that product was calculated. This case's series take this value. Its route or site, before it relaxed: BH₂ goes to the Si atom and H to the As atom. In it Si11 is bonded to B145, Si23, Si27 and As12; As12 is bonded to H146, Si28, Si11 and Si24; B145 is bonded to H148, H147, Si11, Si27 and Si15; H146 is bonded to As12.", "eV": {"r²SCAN+rVV10": -1.18, "HSE06-D3(BJ)": -1.16, "rev-vdW-DF2": -1.04, "RPBE": -0.65}, "agreement": "The slab's 3 methods with dispersion agree on the sign, and span 0.14 eV, or 12% of r²SCAN+rVV10's value. RPBE, without dispersion, has the same sign as r²SCAN+rVV10."}], "notes": ["The first search's path had its top at -0.95 eV from the reactants apart in r²SCAN+rVV10, and a saddle at which none of the step's bonds was clearly changing. So the search was repeated from another seed. That gave a path whose saddles and end reach -0.61 eV, and whose last energy, with any further reactions, is -1.67 eV. It was less sound or not clearly better, so this record gives the first. The first's last energy is -1.67 eV.", "HSE06-D3(BJ)'s values are less sure, since the program warned of the surface before the step, the saddle, the path's end and the adsorbed complex (dispersion reference change, gap may close)."], "states": {"about": "All of these are r²SCAN+rVV10's, unless a key names another method. An atom's number is its place in the cell, and a bonded neighbour is any atom within about 1.3 times the sum of the covalent radii, which at a saddle can be a mere contact. Energies count from the surface before the step, with any arriving gas far away. An imaginary wavenumber is from DFT's curvature along a direction that the optimiser's model gave, so its size is a lower limit. Stiff vibrations are the harmonic ones above 1300 cm⁻¹, of the atoms around the reacting bonds alone. Bader's charges are left out where their basins were doubtful, and on a slab with covalent bonds between like atoms, where their signs can mislead. Löwdin's are on another scale, and are too positive by the electrons that their orbitals miss, as their mean shows. Atoms' moments are Hirshfeld's. A slab's gap and edges are those of the whole thin slab at its k-points, surface states and underside included, so they aren't the material's own. Those points omit Γ, so they can overstate even the slab's gap, and serve only to compare states. Where a molecule has no bound empty level, its LUMO is a state of its box. The dipole is the whole cell's, and is positive where its positive end is on top.", "in_order": [{"state": "the surface before the step", "is": "a minimum", "bonded_neighbours_Å": {"Si11": "Si23 2.35, Si27 2.35, As12 2.42", "As12": "Si11 2.42, Si28 2.43, Si24 2.43"}, "loewdin_charges_e": {"Si11": 0.14, "As12": -0.1, "mean of all atoms": 0.04}, "moments_muB": {"cell": 1.0, "Si11": 0.56}, "gap_eV": {"r²SCAN+rVV10": 0.6, "HSE06-D3(BJ)": 0.96}, "band_edges_from_the_vacuum_eV": {"r²SCAN+rVV10": {"highest_filled": -5.32, "lowest_empty": -4.72}, "HSE06-D3(BJ)": {"highest_filled": -5.47, "lowest_empty": -4.52}}, "dipole_e_Å": -0.32}, {"state": "the arriving gas", "is": "a molecule of BH₃", "lengths_Å": {"B145–H146": 1.19}, "stiff_vibrations_per_cm": [2560, 2691, 2692], "bonded_neighbours_Å": {"B145": "H147 1.19, H148 1.19, H146 1.19", "H146": "B145 1.19"}, "loewdin_charges_e": {"B145": 0.02, "H146": 0.06, "mean of all atoms": 0.05}, "homo_lumo_gap_eV": {"r²SCAN+rVV10": 6.27, "HSE06-D3(BJ)": 7.17}}, {"state": "the adsorbed complex", "is": "a minimum off the path, the lowest that was found with the gas whole, which may lie at another site", "energy_eV": -2.22, "lengths_Å": {"B145–H146": 1.42, "B145–Si8": 2.04, "H146–Si7": 1.61}, "stiff_vibrations_per_cm": [1309, 1699, 2530, 2624], "bonded_neighbours_Å": {"Si7": "H146 1.61, B145 2.27, Si23 2.34, Si19 2.34, Si8 2.36", "Si8": "B145 2.04, Si20 2.35, Si24 2.36, Si7 2.36", "B145": "H147 1.20, H148 1.20, H146 1.42, Si8 2.04, Si7 2.27", "H146": "B145 1.42, Si7 1.61"}, "loewdin_charges_e": {"Si7": 0.31, "Si8": 0.15, "B145": -0.48, "H146": 0.1, "mean of all atoms": 0.04}, "moments_muB": {"cell": 1.0, "Si11": 0.58}, "gap_eV": {"r²SCAN+rVV10": 0.63, "HSE06-D3(BJ)": 1.0}, "dipole_e_Å": -0.37, "other_bonds_since_the_reactants": "Si7–B145, Si7–H146 and Si8–B145 formed"}, {"state": "the path's start", "is": "a minimum", "energy_eV": -1.33, "lengths_Å": {"B145–As12": 2.1, "H146–Si11": 1.61, "B145–H146": 1.39}, "other_bonds_since_the_reactants": "Si11–B145 formed"}, {"state": "the saddle", "is": "a saddle", "energy_eV": -0.95, "lengths_Å": {"B145–As12": 1.95, "H146–Si11": 1.5, "B145–H146": 2.58}, "angles_deg": {"H146–B145–As12": 118, "B145–H146–Si11": 63}, "imaginary_wavenumber_per_cm": 195, "stiff_vibrations_per_cm": [2134, 2565, 2677], "bonded_neighbours_Å": {"Si11": "H146 1.50, B145 2.33, Si27 2.35, Si23 2.35, As12 2.86", "As12": "B145 1.95, Si28 2.40, Si24 2.40, Si11 2.86", "B145": "H147 1.19, H148 1.19, As12 1.95, Si11 2.33", "H146": "Si11 1.50"}, "loewdin_charges_e": {"Si11": 0.32, "As12": 0.34, "B145": -0.41, "H146": -0.01, "mean of all atoms": 0.04}, "moments_muB": {"cell": 1.0, "Si4": 0.15, "Si7": 0.14, "Si15": 0.12}, "gap_eV": {"r²SCAN+rVV10": 0.11, "HSE06-D3(BJ)": 0.19}, "dipole_e_Å": -0.31}, {"state": "the path's end", "is": "a minimum", "energy_eV": -1.67, "lengths_Å": {"B145–As12": 2.04, "H146–Si11": 1.5, "B145–H146": 2.97}, "stiff_vibrations_per_cm": [2109, 2464, 2532], "bonded_neighbours_Å": {"Si11": "H146 1.50, B145 2.03, Si27 2.36, Si23 2.36", "As12": "B145 2.04, Si24 2.37, Si28 2.37", "B145": "H148 1.21, H147 1.21, Si11 2.03, As12 2.04", "H146": "Si11 1.50"}, "loewdin_charges_e": {"Si11": 0.37, "As12": 0.21, "B145": -0.63, "H146": -0.06, "mean of all atoms": 0.04}, "moments_muB": {"cell": 1.0, "As12": 0.44}, "gap_eV": {"r²SCAN+rVV10": 0.53, "HSE06-D3(BJ)": 0.9}, "dipole_e_Å": -0.47, "other_bonds_since_the_reactants": "Si11–B145 formed, and Si11–As12 parted"}]}, "structures": {"about": "Positions in Å of the reacting groups and the atoms that hold them, with the vacuum along +z. The slab is periodic in its plane, so two bonded atoms may be printed a cell apart. The minima and saddles are r²SCAN+rVV10's.", "the path's start": "Si11 8.58 7.69 14.68; As12 10.95 7.69 14.92; Si23 7.79 5.70 13.72; Si24 11.38 5.60 13.74; Si27 7.79 9.67 13.72; Si28 11.38 9.78 13.74; B145 9.76 7.69 16.65; H146 8.43 7.69 16.29; H147 9.82 8.75 17.21; H148 9.82 6.65 17.23", "the saddle": "Si11 8.22 7.69 15.01; As12 11.08 7.69 14.89; Si23 7.79 5.77 13.74; Si24 11.40 5.61 13.74; Si27 7.79 9.61 13.74; Si28 11.40 9.77 13.73; B145 10.00 7.69 16.51; H146 7.44 7.69 16.29; H147 9.81 8.74 17.03; H148 9.81 6.63 17.03", "the path's end": "Si11 7.99 7.69 15.22; As12 11.32 7.69 15.07; Si23 7.75 5.83 13.78; Si24 11.45 5.71 13.78; Si27 7.75 9.54 13.78; Si28 11.45 9.67 13.78; B145 9.70 7.69 16.31; H146 6.74 7.69 16.05; H147 9.72 8.71 16.95; H148 9.72 6.66 16.95"}, "notes_on_the_results": {"doubts": ["In the adsorbed complex the molecule is bonded to Si7, outside the named site. So a value that counts from or to that complex isn't this site's own.", "The path's start lies 0.89 eV above the adsorbed complex. No path up to it was converged, so a higher saddle may lie there. Or a much easier way may start from that complex.", "The program warned of the lowest product in HSE06-D3(BJ) (dispersion reference change).", "By the path's end, Si11–As12 parted too. The equation doesn't show that, and the energies include it.", "One of the potential's lowest adsorbed complexes reacted as DFT relaxed it, by this step or another, so there may be a way with no barrier, or a deeper well before the saddle.", "At the saddle none of the step's own bonds is clearly forming or breaking: each is either well beyond a bond's length or little changed by the unstable mode, in which H146 moves most. So it's either a very loose saddle or that of another motion on the way, such as a group's turning. Values that rest on it are this path's, and a better path may lie lower."]}, "run_times": ["relaxations with the learned potential PET-MAD and D3(BJ) (144 atoms): 69 s on 8 vCPUs (AMD EPYC).", "r²SCAN+rVV10 relaxation in our DFT code, with the learned potential PET-MAD choosing the steps, 12 runs (144 to 148 atoms): 276 to 1,710 s each on 16 vCPUs (AMD EPYC, Intel Xeon).", "r²SCAN+rVV10 single point in our DFT code, with a search for lower electronic states, 20 runs (144 to 148 atoms): 174 to 917 s each on 16 vCPUs (AMD EPYC, Intel Xeon, Intel Xeon 6975P-C).", "search for the step's paths with the learned potential PET-MAD and D3(BJ), 6 runs (148 to 162 atoms): 1,170 to 6,080 s each on 16 vCPUs (AMD EPYC, Intel Xeon).", "r²SCAN+rVV10 relaxation of a molecule in our DFT code, with the learned potential PET-MAD choosing the steps (4 atoms): 18 s on 8 vCPUs (AMD EPYC).", "r²SCAN+rVV10 single point of a molecule in our DFT code, with a search for lower electronic states (4 atoms): 20 s on 8 vCPUs (AMD EPYC).", "r²SCAN+rVV10 search for saddles and their ends in our DFT code, with the learned potential PET-MAD choosing the steps, 2 runs (148 atoms): 9,130 to 9,995 s each on 16 vCPUs (AMD EPYC).", "search for the lowest product with the learned potential PET-MAD and D3(BJ) (148 atoms): 810 s on 16 vCPUs (AMD EPYC).", "rev-vdW-DF2 single point in our DFT code, with a search for lower electronic states, 2 runs (144 to 148 atoms): 156 to 229 s each on 16 vCPUs (AMD EPYC, Intel Xeon 6975P-C).", "RPBE single point in our DFT code, with a search for lower electronic states, 2 runs (144 to 148 atoms): 97 to 166 s each on 16 vCPUs (AMD EPYC, Intel Xeon 6975P-C).", "HSE06-D3(BJ) single point in our DFT code, with a search for lower electronic states (148 atoms): 28 s on one H100.", "rev-vdW-DF2 single point of a molecule in our DFT code, with a search for lower electronic states (4 atoms): 9 s on 8 vCPUs (AMD EPYC).", "RPBE single point of a molecule in our DFT code, with a search for lower electronic states (4 atoms): 6 s on 8 vCPUs (AMD EPYC).", "HSE06-D3(BJ) single point of a molecule in our DFT code, with a search for lower electronic states (4 atoms): 12 s on 8 vCPUs (AMD EPYC).", "HSE06-D3(BJ) single point in our DFT code, with a search for lower electronic states (144 atoms): 25 s on one H200.", "rev-vdW-DF2 single points on 3 structures in our DFT code, with a search for lower electronic states (148 atoms): 633 s on 16 vCPUs (AMD EPYC).", "RPBE single points on 3 structures in our DFT code, with a search for lower electronic states (148 atoms): 609 s on 16 vCPUs (AMD EPYC).", "HSE06-D3(BJ) single points on 3 structures in our DFT code, with a search for lower electronic states (148 atoms): 70 s on one H200.", "r²SCAN+rVV10 force constants by finite differences in our DFT code, 7 runs (144 to 148 atoms): 960 to 3,271 s each on 16 vCPUs (AMD EPYC, Intel Xeon, Intel Xeon 6975P-C).", "r²SCAN+rVV10 force constants by finite differences in our DFT code (4 atoms): 39 s on 8 vCPUs (AMD EPYC).", "rev-vdW-DF2 single points on 4 structures in our DFT code, with a search for lower electronic states (148 atoms): 1,044 s on 16 vCPUs (Intel Xeon).", "RPBE single points on 4 structures in our DFT code, with a search for lower electronic states (148 atoms): 794 s on 16 vCPUs (Intel Xeon).", "HSE06-D3(BJ) single points on 4 structures in our DFT code, with a search for lower electronic states (148 atoms): 2,525 s on 16 vCPUs (AMD EPYC)."]}